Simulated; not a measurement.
{"formula": "Mg4Rh5Ga", "space_group": "P4/mmm", "property": "optical response and colour of a metal", "method": {"name": "r²SCAN", "program": "dft", "known_error": "In our tests on 21 metals, its reflectance near 633 nm missed the measured one by 4 percentage points in the median, but by 19 to 28 in copper, TiN and AuAl₂, and in an earlier test by 38 in VN."}, "notes": ["The spectrum is that of independent particles, without local fields or spin–orbit coupling. The free electrons' damping isn't calculated, but taken as 0.1 eV. The transitions between bands are smeared by 0.1 eV, and their lifetimes, which would smooth peaks and dips, are left out.", "A reflectance is a flat surface's at normal incidence, and the colour is that of its mirror reflection in daylight. They and ε are means over polarisations. The film is free-standing and has that mean ε, and the sunlight is AM1.5G. The sphere is far smaller than the wavelength, and a value for a range is a mean over photon energy.", "The lowest plasmon is taken as the first energy at which ε₁ rises through zero with an ε₂ under 2, or under 5 if that zero is sharp. The strongest peak of energy loss can lie far higher. Over 8 eV ε₁ often grazes zero, so the plasmon can be many eV wide, and another zero could have counted. Its energy hasn't been tested against measurement."], "structure": {"cell": {"a": 3.063, "c": 15.418}, "sites": [["Mg", "2g", 0, 0, 0.1011], ["Mg", "2g", 0, 0, 0.3026], ["Rh", "1c", 0.5, 0.5, 0], ["Rh", "2h", 0.5, 0.5, 0.2022], ["Rh", "2h", 0.5, 0.5, 0.408], ["Ga", "1b", 0, 0, 0.5]], "relaxed_in": "r²SCAN", "starting_structure": "a calculated one from the Alexandria database"}, "values": {"unscreened_plasma_energy_of_free_electrons_eV": 6.12, "least_unscreened_plasma_energy_over_polarisations_eV": 4.98, "polarisation_of_plasmon_and_onset": "across c", "lowest_plasmon_eV": 16.15, "interband_onset_eV": null, "reflectance_percent": {"450 nm": 50, "550 nm": 53, "633 nm": 54, "650 nm": 55}, "permittivity_at_633_nm": {"ε1": -4.2, "ε2": 12}, "interband_ε2": {"0.5 eV": 36, "0.75 eV": 24, "1 eV": 19, "1.25 eV": 13, "1.5 eV": 12, "2 eV": 12, "3 eV": 9.2, "5 eV": 6.0}, "plasmonic_quality_−ε1/ε2_at_633_nm": 0.34, "colour_CIELAB": {"L*": 78, "a*": 0, "b*": 3, "C*": 3}, "sunlight_absorbed_by_an_opaque_piece_percent": 35, "daylight_through_a_10_nm_film_percent": 33, "width_of_hyperbolic_range_eV": 0.0, "absorption_of_a_small_sphere_in_water_um2_per_um3": {"400 to 700 nm": 24, "700 to 1350 nm": 6.4}, "mean_interband_ε2_from_800_to_2500_nm": 19}, "ground_state": {"method": "r²SCAN", "program": "dft", "energy_above_hull_meV_per_atom": 18, "magnetic_order": "none"}, "notes_on_the_results": {"notes": ["The free electrons' plasma energy is 6.12 eV (6.6 across c and 5.0 along c). The plasmon is given for light polarised across c, where the crystal conducts best. That polarisation's ε₁ first rises through zero at 4.65 eV, but with an ε₂ of 4.7 that is too damped to count as a plasmon. With such a loss a zero counts only if its width is under a fifth of its energy, and this one's width is 2.60 eV. The lowest zero that is sharp, or has little loss, is the plasmon at 16.15 eV.", "Up to 8 eV, the mean ε₂ of the transitions between bands has a local peak of 6.6 at 5.3 eV. For light polarised across c, the ε₂ of the transitions between bands is already over 1 at 0.3 eV, the lowest energy that is looked at, so no onset is given. A clear window, in which it stays under 1 just above the plasmon, is looked for only where the plasmon lies under 5 eV.", "At 633 nm, depending on the polarisation, it reflects 52% across c and 58% along c, a contrast of 6 points.", "Between 0.5 and 5 eV, a small sphere of it in water absorbs with its most prominent peak at 4.44 eV, where its cross-section for each volume is 72 μm² per μm³ and ε is −0.80 + 5.0i for the polarisation that absorbs most. The sphere's plasmon needs ε₁ near −3.5 and a small ε₂.", "From 6.42 eV to 6.52 eV, ε₁ is negative for one polarisation and positive for another. But to count as hyperbolic it has to be larger in size than ε₂ in both, and no such range is 0.05 eV wide. Within that stretch it comes nearest at 6.44 eV, where ε is −0.04 + 3.9i across c and 0.05 + 3.3i along c."]}, "run_times": {"this_property": ["r²SCAN single point with independent-particle optics (10 atoms, 392 k-points, 141 bands, k·p interpolation between the k-points): 1.7 min on 4 vCPUs (AMD EPYC)."]}}